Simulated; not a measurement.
{"formula": "Sr2MnMoO6", "space_group": "C2/c", "property": "band gap", "method": {"name": "HSE06, without phonons or spin–orbit coupling", "program": "dft", "known_error": "In our tests on 44 magnetic insulators of 3d metals, HSE06 missed the measured gap, mostly an edge of absorption, by 0.7 eV on average, and was usually too wide."}, "notes": ["Whether the gap is direct is judged in the zone of the magnetic cell, which is twice as large as the crystal's primitive cell and folds its bands.", "The remaining notes are on the crystal's structure and ground state.", "r²SCAN+U can choose the wrong magnetic order, or give one to a crystal that really has none."], "structure": {"cell": {"a": 7.953, "b": 8.069, "c": 7.992, "beta": 90.12}, "sites": [["Sr", "4e", 0, 0.0097, 0.25], ["Sr", "4e", 0, 0.5083, 0.25], ["Mn", "4c", 0.25, 0.25, 0], ["Mo", "4d", 0.25, 0.25, 0.5], ["O", "8f", 0.0141, 0.2224, 0.5423], ["O", "8f", 0.2068, 0.2482, 0.2637], ["O", "8f", 0.2208, 0.4863, 0.5019]], "relaxed_in": "r²SCAN+U (U = 1.7 eV on Mn and 2.7 eV on Mo)", "starting_structure": "a calculated one from the Materials Project"}, "values": {"band_gap_eV": 1.56, "gap_type": "indirect", "least_direct_gap_eV": 1.93, "sizes_of_the_largest_moments_within_atomic_spheres_μB": {"Mn": 4.17}}, "measured": ["Measured on Sr2MnMoO6 (P21/c): ordered moment 4.17 μB (for Mn, 1.8 K, neutron powder diffraction)."], "ground_state": {"method": "r²SCAN+U", "program": "dft", "energy_above_hull_meV_per_atom": 0, "band_gap_eV": 0.82, "magnetic_order": "antiferromagnetic"}, "notes_on_the_results": {"notes": ["The remaining notes are on the crystal's structure and ground state.", "The crystal's relaxation began in space group P4_2/n with 40 atoms in the primitive cell, and didn't keep that symmetry."]}, "run_times": {"this_property": ["HSE06 single point with band energies (40 atoms, 3×3×3 k-mesh, bands at 10 k-points, spin-polarised): 3.6 min on 32 vCPUs (Intel Xeon)."]}}